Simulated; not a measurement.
{"subject": "Diffusion of one W adatom on Mo(110) with Ni in a quarter of its top layer", "series": ["Adatoms on Mo(110) with Ni in a quarter of its top layer, in which the adatom changes", "W adatoms on Mo(110), with a solute in a quarter of its top layer, in which the solute changes"], "substrate": "The cell has Mo₆₀Ni₄ and one adatom, in 10.89 × 10.89 Å at 109°, and is 22.2 Å high. It was cut from the bcc crystal (a = 3.143 Å in r²SCAN+rVV10), with close-packed rows along x, and its lowest 32 atoms are held. The added element's arrangement is a chosen model, p(2×2), and wasn't compared with others, such as mixed, clustered or misfitted ones. The clean slab was relaxed in each semilocal method, also from one random shake, which found nothing lower by over 0.02 eV. No other reconstruction was tried, whatever the real face does.", "method": {"r²SCAN+rVV10": "Plane-wave PAW in the DFT code, with a cutoff of 510 eV (the middle of a smooth one), 3 × 3 k-points centred on Γ, Gaussian smearing of 0.15 eV extrapolated to zero, and a dipole correction. Spin is collinear, with a free moment. Each site and saddle is converged to 0.03 eV/Å on DFT's own forces, and each saddle's DFT curvature along its path is negative or nearly zero, unless a doubt says otherwise. Forces had an SCF tolerance of 1e-6 eV an atom, which is looser than the default. Each energy had the default, and the program's search for lower electronic states.", "PBEsol": "Converged in the same way at its own lattice constant (-0.4%), with a cutoff of 420 eV. Its points began at r²SCAN+rVV10's, and it had no search of its own for other sites or paths.", "RPBE": "Converged in the same way at its own lattice constant (+1.0%), with a cutoff of 420 eV. Its points began at r²SCAN+rVV10's, and it had no search of its own for other sites or paths.", "search": "The learned potential PET-OMat-S v1.0.0, corrected to this case's 27 r²SCAN+rVV10 points, proposed the structures. From 14 unlike places it found 2 sites and traced 5 paths between sites, and 2 exchanges with one surface atom, of which DFT followed the lowest if it came within about 0.6 eV of the hops. Every energy here is DFT's, but which sites a saddle joins, and the stability of each point in other directions, rest on that corrected potential.", "left_out": "The energies have no zero-point or thermal part, and no spin–orbit coupling. The cell is neutral, and the surface has no defects but those named."}, "known_errors": ["No measurement on a strained, capped, alloyed or partly covered metal was compared. Against 87 measured barriers on flat faces, mostly of metals, r²SCAN+rVV10's median error is 26% (0.08 eV), more often too high than too low, which misses our mark of 20%. Between cases that share an adatom or a substrate and differ by over 0.1 eV, it has the right order in 169 of 186 pairs, with a mean error of 47% of the mean difference. The measurements have errors too, and those of different laboratories sometimes differ severalfold. On the 67 that all three have, the median errors are 25% in r²SCAN+rVV10, 26% in PBEsol and 19% in RPBE.", "Against 26 measured adsorption energies of metal atoms, nearly all on metals, r²SCAN+rVV10's median error is 26% (0.53 eV; always guessing the measured median gives 15%), and it binds too strongly in 21. That misses our mark of 10%.", "A harder search from other starts, begun on another potential, was made for 24 random cases of this sort. It changed none of 31 barriers by over 0.03 eV, and 2 more had a value in only one of the searches. Rearranged structures are only met by chance, and it met one over 0.1 eV below the usual search's lowest in 1 of those cases. In one its lowest site was 1.6 eV (20%) higher.", "In 15 random cases on flat metals, two more layers with a finer k-mesh and more vacuum changed barriers by a mean of 0.01 eV (2% of their mean size) and at most 0.03 eV, and adsorption energies by a mean of 0.04 eV (1% or less of their mean size) and at most 0.14 eV. In 1 case the larger cell gave no barrier. In one more the two cells' lowest sites were unlike structures, 2.8 eV apart.", "In 11 random cases on flat metals, a wider cell changed barriers by a mean of 0.01 eV (3% of their mean size) and at most 0.07 eV, and adsorption energies by a mean of 0.04 eV (1% of their mean size) and at most 0.11 eV. In one more the two cells' lowest sites were unlike structures, 1.1 eV apart."], "meanings": "An adsorption energy is from the clean slab and the free atom, and is negative where the atom binds. A barrier for hopping is the highest saddle on the lowest route that was found from the adatom's lowest site to a copy of it, less that site's energy. A structure counts as rearranged, and not as a site, if an atom of the slab has left its place, or if the adatom lies over 2 Å below where it would touch the slab from above (by covalent radii). In an exchange the adatom takes a surface atom's place, and that atom becomes the adatom. Its barrier also counts from the lowest site.", "doubts": ["Some of these results are doubtful; see the notes after them."], "energies_eV": {"barrier for hopping, in the easiest direction": {"r²SCAN+rVV10": 1.327, "PBEsol": 1.31, "RPBE": 1.115}, "barrier for exchange with a surface atom": {"r²SCAN+rVV10": 1.153, "PBEsol": 1.123, "RPBE": 1.166}, "adsorption energy": {"r²SCAN+rVV10": -6.756, "PBEsol": -7.604, "RPBE": -6.211}, "energy after an exchange, from the adatom's lowest site": {"r²SCAN+rVV10": -1.406}}, "agreement_between_methods": ["The barrier for hopping spans 0.212 eV among these 3 methods, or 17% of their mean size.", "The adsorption energy spans 1.393 eV among these 3 methods, or 20% of their mean size.", "Of the easiest hop and exchange, the easiest hop is lower in RPBE, while exchange is lower in r²SCAN+rVV10 and PBEsol.", "They agree on the sign of each energy that more than one of them gives."], "rates_per_second": {"about": "At 25, 100, 250 and 400 °C, for crossing one copy of that saddle from the site that its barrier counts from, by transition-state theory with no tunnelling or recrossing. Every method takes r²SCAN+rVV10's prefactors, which treat the adatom alone, on a held slab, as a quantum harmonic oscillator. The prefactors haven't been checked against measurements, and an error of 0.1 eV in a barrier changes a rate 49-fold at 25 °C and 5.6-fold at 400 °C.", "hopping, in the easiest direction": {"prefactor": "2.6e12, 2.6e12, 2.6e12, 2.6e12 (from vibrations of 2.7, 3.5 and 4.7 THz at the site, and 3.1 and 5.5 THz across the saddle)", "r²SCAN+rVV10": "9.5e-11, 3.1e-6, 4.2e-1, 3.0e2", "PBEsol": "1.8e-10, 5.2e-6, 6.1e-1, 4.0e2", "RPBE": "3.6e-7, 2.2e-3, 4.6e1, 1.1e4", "fastest_over_slowest": "3.8e3, 7.3e2, 1.1e2, 39"}, "exchange with a surface atom": {"prefactor": "2.6e12, 2.6e12, 2.6e12, 2.6e12 (assumed to be that for hopping in the easiest direction, so these rates may be tenfold off or more)", "r²SCAN+rVV10": "8.3e-8, 6.8e-4, 2.0e1, 5.9e3", "PBEsol": "2.7e-7, 1.7e-3, 3.9e1, 1.0e4", "RPBE": "5.0e-8, 4.6e-4, 1.5e1, 4.8e3", "fastest_over_slowest": "5.3, 3.8, 2.6, 2.1"}}, "routes_in_r²SCAN+rVV10": {"barrier for hopping, in the easiest direction": "Routes of this height span the whole plane. On the corrected potential one of them has 2 moves, of 2.5 and 3.0 Å, and advances by (-1.8, 5.1) Å.", "barrier for exchange with a surface atom": "On the corrected potential the Ni atom that is pushed out ends 3.1 Å from where the adatom was."}, "sites_and_saddles_in_r²SCAN+rVV10": {"lowest site": {"place": "a long bridge (the lattice's own site)", "nearest_neighbours_A": "1 Ni at 2.33, 1 Mo at 2.45, 2 Mo at 2.53", "height_over_the_clean_slab's_outermost_atom_A": 1.45, "most_displaced_atom_of_the_slab": "Ni, by 0.31 Å", "adatom's_Bader_charge_e": -0.08, "adatom's_Hirshfeld_moment_muB": 0.0, "change_in_the_work_function_eV": -0.25, "atoms_around_the_adatom_A": "W 0.00 0.00 0.00; Ni -1.01 -1.44 -1.52; Mo 1.14 1.61 -1.46; Mo -1.68 1.29 -1.38; Mo 1.78 -1.16 -1.38; Mo 0.06 0.09 -3.53; Mo -3.60 -1.18 -1.46; Mo 0.08 -3.79 -1.46"}, "saddle of the hop": {"energy_over_the_lowest_site_eV": 1.327, "place": "a short bridge", "nearest_neighbours_A": "1 Mo at 2.28, 1 Mo at 2.36", "height_over_the_clean_slab's_outermost_atom_A": 1.78, "most_displaced_atom_of_the_slab": "Ni, by 0.20 Å", "adatom's_Bader_charge_e": -0.14, "adatom's_Hirshfeld_moment_muB": 0.0, "change_in_the_work_function_eV": -0.27, "adatom's_rough_share_of_the_motion_along_the_path": 0.87, "atoms_around_the_adatom_A": "W 0.00 0.00 0.00; Mo -0.53 1.36 -1.76; Mo 0.41 -1.44 -1.83; Ni 2.11 1.12 -1.86; Mo -2.24 -1.21 -1.66; Mo 3.11 -1.32 -1.74; Ni -3.28 1.22 -1.95; Mo -1.47 -0.04 -3.86; Mo 1.28 -0.02 -3.96"}, "saddle of the exchange": {"energy_over_the_lowest_site_eV": 1.153, "nearest_neighbours_A": "1 Ni at 2.25, 1 Mo at 2.48, 2 Mo at 2.49, 1 Mo at 2.64", "height_over_the_clean_slab's_outermost_atom_A": 0.67, "most_displaced_atom_of_the_slab": "Ni, by 1.04 Å, with its neighbours 1 W at 2.25, 1 Mo at 2.41, 2 Mo at 2.43, 1 Mo at 2.46 Å", "adatom's_Bader_charge_e": -0.14, "adatom's_Hirshfeld_moment_muB": 0.0, "change_in_the_work_function_eV": 0.16, "adatom's_rough_share_of_the_motion_along_the_path": 0.25, "atoms_around_the_adatom_A": "W 0.00 0.00 0.00; Ni 1.27 1.79 -0.51; Mo -1.39 -1.97 -0.58; Mo -2.24 0.88 -0.63; Mo 1.58 -1.81 -0.63; Mo -0.23 -0.33 -2.61; Mo -1.04 2.25 -2.68; Mo 2.47 -0.23 -2.68; Mo 3.54 0.94 -0.65; Mo -0.29 3.66 -0.65; Mo 1.64 2.32 -2.84; Mo 0.71 -2.91 -2.76; Mo -2.98 -0.30 -2.76"}, "end of the exchange": {"energy_over_the_lowest_site_eV": -1.406, "nearest_neighbours_A": "1 Ni at 2.39, 2 Mo at 2.66, 1 Mo at 2.68, 2 Mo at 2.69, 1 Mo at 2.72, 2 Mo at 3.08, 1 Mo at 3.14", "height_over_the_clean_slab's_outermost_atom_A": 0.08, "most_displaced_atom_of_the_slab": "Ni, by 2.53 Å, with its neighbours 1 W at 2.39, 1 Mo at 2.40, 2 Mo at 2.71 Å", "place": "in the place of the atom that it pushed out", "adatom's_Bader_charge_e": -0.05, "adatom's_Hirshfeld_moment_muB": 0.0, "change_in_the_work_function_eV": -0.02, "atoms_around_the_adatom_A": "W 0.00 0.00 0.00; Ni 0.99 1.41 1.65; Mo 0.91 -2.51 -0.05; Mo -2.66 0.02 -0.05; Mo -0.88 -1.25 -2.21; Mo 2.68 0.08 0.00; Mo -0.82 2.56 0.00; Mo 0.95 1.34 -2.17; Mo 1.83 -1.21 -2.16; Mo -1.75 1.32 -2.16; Mo -1.81 -2.56 -0.10; Mo 1.95 2.75 -0.09"}, "other site 1": {"energy_over_the_lowest_site_eV": 0.416, "place": "0.3 Å from a long bridge (the lattice's own site)", "nearest_neighbours_A": "2 Mo at 2.33", "height_over_the_clean_slab's_outermost_atom_A": 1.75, "most_displaced_atom_of_the_slab": "Ni, by 0.16 Å", "adatom's_Bader_charge_e": -0.11, "adatom's_Hirshfeld_moment_muB": 0.0, "change_in_the_work_function_eV": -0.31, "atoms_around_the_adatom_A": "W 0.00 0.00 0.00; Mo 0.66 1.43 -1.71; Mo -1.13 -1.10 -1.71; Ni 1.56 -1.10 -1.77; Mo -2.08 1.47 -1.70; Mo -0.20 0.14 -3.87; Mo -0.20 -3.68 -1.76; Mo 3.40 1.42 -1.76"}}, "clean_surface": {"work_function_eV": {"r²SCAN+rVV10": 4.52, "PBEsol": 4.51, "RPBE": 4.25}, "top_layer's_d_band_centre_from_the_Fermi_level_eV": {"r²SCAN+rVV10": {"Mo": -0.2, "Ni": -1.55}}}, "free_atom": {"moment_muB": {"r²SCAN+rVV10": 6.0, "PBEsol": 6.0, "RPBE": 6.0}, "note": "Each is that method's lowest state, while the real atom has 4 unpaired electrons (by ASE's table)."}, "notes_on_the_results": {"doubts": ["For the clean slab, the program warned in r²SCAN+rVV10 that it couldn't rule out a lower magnetic state.", "For the other site 1, the program warned in r²SCAN+rVV10 that it couldn't confirm the electronic state as the lowest."]}, "run_times": ["r²SCAN+rVV10 relaxation of a bulk metal in the DFT code (1 atoms): 9 s on 8 vCPUs (AMD EPYC).", "r²SCAN+rVV10 relaxation of a clean slab (64 atoms): 1,692 s on 16 vCPUs (AMD EPYC).", "search for sites and paths on the learned potential PET-OMat-S v1.0.0 (65 atoms): 130 s on 8 vCPUs (Intel Xeon).", "r²SCAN+rVV10 single points that steer the search in the DFT code, 7 runs (65 atoms): 335 to 1,358 s each on 16 vCPUs (AMD EPYC, Intel Xeon).", "search for sites and paths on the learned potential PET-OMat-S v1.0.0, corrected to the DFT points so far, 3 runs (65 atoms): 222 to 655 s each on 8 vCPUs (AMD EPYC, Intel Xeon).", "r²SCAN+rVV10 points that settle a minimum, and its search for lower states, in the DFT code, 3 runs (65 atoms): 810 to 2,281 s each on 16 vCPUs (AMD EPYC, Intel Xeon).", "r²SCAN+rVV10 points that settle a saddle, and its search for lower states, in the DFT code, 2 runs (65 atoms): 1,779 to 3,271 s each on 16 vCPUs (Intel Xeon).", "r²SCAN+rVV10 single point of a clean slab, with the search for lower states, in the DFT code (64 atoms): 2,186 s on 16 vCPUs (AMD EPYC).", "r²SCAN+rVV10 states of a free atom in the DFT code (1 atoms): 32 s on 8 vCPUs (AMD EPYC).", "r²SCAN+rVV10 single points for the adatom's vibrations in the DFT code, 2 runs (65 atoms): 242 to 585 s each on 16 vCPUs (AMD EPYC, Intel Xeon).", "PBEsol relaxation of a bulk metal in the DFT code (1 atoms): 7 s on 8 vCPUs (AMD EPYC).", "PBEsol relaxation of a clean slab, 2 runs (64 atoms): 29 to 303 s each on 16 vCPUs (AMD EPYC).", "PBEsol single point of a clean slab, with the search for lower states, in the DFT code (64 atoms): 306 s on 16 vCPUs (Intel Xeon).", "PBEsol states of a free atom in the DFT code (1 atoms): 13 s on 8 vCPUs (AMD EPYC).", "PBEsol points that settle a minimum, and its search for lower states, in the DFT code (65 atoms): 307 s on 16 vCPUs (AMD EPYC).", "PBEsol points that settle a saddle, and its search for lower states, in the DFT code, 2 runs (65 atoms): 493 to 619 s each on 16 vCPUs (Intel Xeon).", "RPBE relaxation of a bulk metal in the DFT code (1 atoms): 7 s on 8 vCPUs (AMD EPYC).", "RPBE relaxation of a clean slab, 2 runs (64 atoms): 31 to 473 s each on 16 vCPUs (AMD EPYC).", "RPBE single point of a clean slab, with the search for lower states, in the DFT code (64 atoms): 425 s on 16 vCPUs (AMD EPYC).", "RPBE states of a free atom in the DFT code (1 atoms): 13 s on 8 vCPUs (AMD EPYC).", "RPBE points that settle a minimum, and its search for lower states, in the DFT code (65 atoms): 711 s on 16 vCPUs (Intel Xeon).", "RPBE points that settle a saddle, and its search for lower states, in the DFT code, 2 runs (65 atoms): 602 to 697 s each on 16 vCPUs (AMD EPYC, Intel Xeon)."]}